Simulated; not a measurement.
{"formula": "CoRhIr2", "space_group": "I4/mmm", "property": "electric field gradients and quadrupole couplings", "method": {"name": "r²SCAN", "program": "dft", "known_error": "These runs use the DFT code's usual PAW data, as the ground state did."}, "notes": ["The gradients are for atoms at rest. Vzz is the tensor's principal value of largest size. A coupling is the size of eQVzz/h, for the isotope's tabulated quadrupole moment Q (Stone, IAEA, INDC(NDS)-0833, 2021).", "Spin–orbit coupling is left out, which can move the gradients at and beside Ir. In our tests it moved some heavy elements' by next to nothing, and Bi's in Bi₂Se₃ by over half.", "The gradients are those of the magnetic state, whose order, uneven filling of the orbitals or slight distortion can give a site a gradient or an asymmetry that the structure's symmetry forbids. Where it makes a site's atoms differ, the largest is given. An NQR line leaves out the hyperfine field of that order, which would split it.", "The remaining notes are on the crystal's structure and ground state.", "r²SCAN puts the magnetic metals Cr, Fe and Co too low in energy beside many of their compounds, so one that has been made can seem unstable, most of all where that element is among its competing phases.", "r²SCAN can give a metal moments that are too large, or that the real one lacks, and can choose the wrong order."], "caution": "Some of these results are doubtful; see the notes after them.", "values": {"sites": {"Co": {"Vzz_1e21_V_per_m2": 4.41, "asymmetry": 0.0, "isotope": "59Co", "quadrupole_coupling_size_MHz": 44.7, "highest_NQR_line_MHz": 9.59}, "Rh": {"Vzz_1e21_V_per_m2": -1.06, "asymmetry": 0.0}, "Ir": {"Vzz_1e21_V_per_m2": 4.41, "asymmetry": 0.0, "Vzz_axis": "along c", "isotope": "191Ir", "quadrupole_coupling_size_MHz": 87.0, "highest_NQR_line_MHz": 43.5}}}, "structure": {"cell": {"a": 3.798, "c": 7.452}, "sites": [["Co", "2a", 0, 0, 0], ["Rh", "2b", 0, 0, 0.5], ["Ir", "4d", 0, 0.5, 0.25]], "relaxed_in": "r²SCAN", "starting_structure": "a calculated one from the Alexandria database"}, "ground_state": {"method": "r²SCAN", "program": "dft", "energy_above_hull_meV_per_atom": 19, "magnetic_order": "ferromagnetic"}, "notes_on_the_results": {"notes": ["By Löwdin's projections in the DFT code, Ir's d orbitals hold 7.93 electrons, and dxy + dx²−y² − (dxz + dyz)/2 − dz² is −0.05, with z along the axis of Vzz. These counts move charge from anions to cations, so they compare only between sites with like neighbours, and to about 0.03 electron. A positive imbalance makes Vzz more positive, but uneven p orbitals, which aren't counted, often outweigh it.", "The gradient at Ir is less sure than the known error says.", "At Co and Rh, a coarser mesh of k-points may change the gradient by up to a quarter, or by 0.04 × 10²¹ V/m² where it is small."]}, "run_times": {"this_property": ["r²SCAN single point with electric field gradients (4 atoms, 21,296 k-points, spin-polarised): 67 s on 16 vCPUs (Intel Xeon).", "r²SCAN single point with electric field gradients on a coarser k-mesh as a check (4 atoms, 7,776 k-points, spin-polarised): 2.6 min on 4 vCPUs (Intel Xeon).", "r²SCAN single point (4 atoms, 3,888 k-points, spin-polarised): 1.9 min on 4 vCPUs (Intel Xeon).", "Together these used 36 vCPU-minutes."]}}